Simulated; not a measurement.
{"formula": "BaAg4Al9", "space_group": "I4/mcm", "property": "relaxed structure and formation energy", "method": {"name": "r²SCAN", "program": "dft", "known_error": "On alloys and other crystals with few anions or none in our tests, it missed measured formation enthalpies by 0.05 eV per atom and volumes by 1.5% on average. Its competing phases and elements may have used any of our builds. Put on one zero, their energies agreed within 0.13 meV per atom in nine of ten, but about one magnetic run in fifty ended in another state."}, "notes": ["A learned potential took the relaxation's first steps, and DFT finished it. No distortion of lower symmetry was looked for, except any that an order of spins or orbitals brings, so the crystal may be unstable against one.", "The hull is built from a list of measured and predicted phases of these elements, in the same method. Most of those were relaxed by a learned potential and then loosely by DFT, which in a few left the potential's cell as it was.", "In our tests the cohesive energies of 22 transition metals missed by 0.4 eV per atom on average, and a compound carries its elements' errors in proportion.", "The states at the Fermi level are averaged over about 0.1 eV.", "A label such as Al1 counts that element's sites, in the structure's order.", "The formation energy is relative to bcc Ba, fcc Ag and fcc Al.", "Our list of phases has no other structure of this formula, so none was compared."], "values": {"formation_energy_eV_per_atom": -0.135, "energy_above_hull_meV_per_atom": 5, "cohesive_energy_eV_per_atom": 3.41, "band_gap_eV": 0.0, "states_at_fermi_level_per_eV_per_atom": 0.39, "unenhanced_sommerfeld_coefficient_mJ_per_K2_per_mol_of_atoms": 0.93, "density_g_per_cm3": 5.13, "volume_Å3_per_atom": 18.78, "magnetic_order": "none", "dimensions_of_bonding": 3, "is_polar": false, "nearest_neighbours_Å": {"Ag–Al": 2.68, "Al–Al": 2.71, "Ba–Al": 3.69}, "neighbours": {"Ba": "16 Al (8 at 3.69 and 8 at 3.80 Å) and 8 Ag at 3.70 Å", "Ag": "9 Al at 2.68 to 2.91 Å, 1 Ag at 3.25 Å and 2 Ba at 3.70 Å", "Al1": "8 Al (4 at 2.71 and 4 at 2.78 Å) and 4 Ag at 2.74 Å [icosahedron]", "Al2": "6 Al at 2.71 to 2.90 Å, 4 Ag (2 at 2.85 and 2 at 2.91 Å) and 2 Ba at 3.80 Å", "Al3": "4 Ag (1 at 2.68, 1 at 2.70 and 2 at 2.77 Å), 6 Al at 2.78 to 3.07 Å and 2 Ba at 3.69 Å"}, "lowest_mixture_of_other_formulas": [{"formula": "Ba2Ag5Al5", "space_group": "Amm2", "share_of_atoms": 0.429, "formation_energy_eV_per_atom": -0.306, "structure_is_from": "the Materials Project"}, {"formula": "Al", "share_of_atoms": 0.357}, {"formula": "AgAl", "space_group": "Pmmn", "share_of_atoms": 0.214, "formation_energy_eV_per_atom": -0.043, "structure_is_from": "Alexandria"}], "energy_above_that_mixture_meV_per_atom": 5}, "structure": {"cell": {"a": 8.95, "c": 13.128}, "sites": [["Ba", "4a", 0, 0, 0.25], ["Ag", "16l", 0.1739, 0.6739, 0.1238], ["Al", "4d", 0, 0.5, 0], ["Al", "16k", 0.0666, 0.2042, 0], ["Al", "16l", 0.1215, 0.6215, 0.3233]], "relaxed_in": "r²SCAN", "before_relaxation": {"source": "a calculated one from the Alexandria database", "space_group": "I4/mcm", "cell": {"a": 8.986, "c": 13.42}, "sites": [["Ba", "4a", 0, 0, 0.25], ["Ag", "16l", 0.1734, 0.6734, 0.1252], ["Al", "4d", 0, 0.5, 0], ["Al", "16k", 0.0677, 0.2044, 0], ["Al", "16l", 0.1222, 0.6222, 0.3229]]}}, "notes_on_the_results": {"notes": ["The relaxed crystal is itself among the listed phases, one from Alexandria.", "No moments survive from a start with parallel spins."]}, "run_times": {"relaxation_and_ground_state": ["The learned potential PET-MAD, first guess at the structure, which DFT may not use (28 atoms): 19 s on 4 vCPUs (AMD EPYC).", "r²SCAN single point, 2 runs (28 atoms): 19 s (75 k-points, light settings) and 26 s (16 k-points, spin-polarised) on 4 vCPUs (Intel Xeon).", "r²SCAN single point, 2 runs (28 atoms): 10 s (75 k-points, spin-polarised, light settings) and 20 s (200 k-points) on 16 vCPUs.", "r²SCAN relaxation, 2 runs (28 atoms, 7 steps): 9 s (75 k-points) and 20 s (200 k-points) on 16 vCPUs (AMD EPYC).", "r²SCAN single point with band energies (28 atoms, 5×5×5 k-mesh, bands at 61 k-points): 18 s on 16 vCPUs (AMD EPYC).", "Together these used 25 vCPU-minutes."]}}